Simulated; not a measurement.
{"formula": "MgIn2O4", "space_group": "Cm", "property": "effective masses", "method": {"name": "r²SCAN without spin–orbit coupling or phonons, as the bare bands' conductivity masses, averaged over each edge's carriers at 300 K", "program": "The DFT code and BoltzTraP2 26.3.1", "known_error": "We have no test on bands as narrow as its holes', whose masses depend strongly on the functional, and whose real carriers often hop as small polarons, while in our tests the electrons' masses of 12 semiconductors were 8% off HSE06's."}, "notes": ["A carrier's mass is the harmonic mean over directions.", "The distance to the next band is the least at one k-point, among the states within 0.1 eV of the edge.", "A density-of-states mass gives the effective density of states at 300 K, and can lie under the conductivity mass where a band isn't parabolic.", "Values are capped at 50 mₑ. A heavier mass is only rough, and the interpolation's noise can make it far too light.", "The remaining notes are on the crystal's structure and ground state.", "The gap of an oxide of Zn, Cd, In or tetravalent Sn in r²SCAN is often half the real one."], "values": {"electron_mass_mₑ": 0.26, "electron_masses_by_direction_mₑ": {"at 9° from the normal to the ab plane": 0.28, "across that direction": 0.25}, "electron_density_of_states_mass_mₑ": 0.25, "effective_density_of_conduction_states_at_300_K_per_cm3": 3.2e+18, "conduction_bottom_at": "Γ", "distance_to_the_next_conduction_band_eV": 0.28, "hole_mass_mₑ": 5.5, "hole_masses_by_direction_mₑ": {"along a": 2.8, "along b": 5.5, "normal to the ab plane": "over 50"}, "hole_density_of_states_mass_mₑ": 3.2, "effective_density_of_valence_states_at_300_K_per_cm3": 1.4e+20, "valence_top_at": "Γ", "distance_to_the_next_valence_band_eV": 0.02}, "structure": {"cell": {"a": 10.82, "b": 6.356, "c": 25.833, "beta": 98.26}, "sites": [["Mg", "2a", 0, 0, 0], ["Mg", "2a", 0.002, 0, 0.4984], ["Mg", "2a", 0.0722, 0, 0.7251], ["Mg", "2a", 0.1995, 0, 0.5983], ["Mg", "2a", 0.2004, 0, 0.0998], ["Mg", "2a", 0.4008, 0, 0.1996], ["Mg", "2a", 0.6013, 0, 0.2993], ["Mg", "2a", 0.5995, 0, 0.8013], ["Mg", "2a", 0.8017, 0, 0.399], ["Mg", "2a", 0.7997, 0, 0.9007], ["In", "2a", 0.1275, 0, 0.8735], ["In", "2a", 0.2729, 0, 0.3254], ["In", "2a", 0.3309, 0, 0.4736], ["In", "2a", 0.4019, 0, 0.7017], ["In", "2a", 0.4711, 0, 0.9265], ["In", "2a", 0.5287, 0, 0.0736], ["In", "2a", 0.6737, 0, 0.5247], ["In", "2a", 0.7327, 0, 0.6757], ["In", "2a", 0.8719, 0, 0.1257], ["In", "2a", 0.9296, 0, 0.2732], ["In", "4b", 0.0518, 0.25, 0.399], ["In", "4b", 0.1508, 0.2501, 0.1995], ["In", "4b", 0.2497, 0.2496, 1], ["In", "4b", 0.3491, 0.2505, 0.8009], ["In", "4b", 0.4545, 0.2544, 0.5988], ["O", "2a", 0.052, 0, 0.6454], ["O", "2a", 0.0634, 0, 0.1503], ["O", "2a", 0.1395, 0, 0.4487], ["O", "2a", 0.1483, 0, 0.9551], ["O", "2a", 0.2525, 0, 0.2443], ["O", "2a", 0.2565, 0, 0.7516], ["O", "2a", 0.3372, 0, 0.0496], ["O", "2a", 0.3528, 0, 0.5552], ["O", "2a", 0.451, 0, 0.8453], ["O", "2a", 0.4645, 0, 0.3498], ["O", "2a", 0.5421, 0, 0.6475], ["O", "2a", 0.5492, 0, 0.155], ["O", "2a", 0.6535, 0, 0.4437], ["O", "2a", 0.6625, 0, 0.9509], ["O", "2a", 0.7382, 0, 0.2491], ["O", "2a", 0.7463, 0, 0.7557], ["O", "2a", 0.8514, 0, 0.0447], ["O", "2a", 0.865, 0, 0.5488], ["O", "2a", 0.9357, 0, 0.8505], ["O", "2a", 0.9502, 0, 0.3545], ["O", "4b", 0.0055, 0.2743, 0.2482], ["O", "4b", 0.0986, 0.2253, 0.5499], ["O", "4b", 0.1045, 0.2256, 0.0487], ["O", "4b", 0.1974, 0.2742, 0.3508], ["O", "4b", 0.2041, 0.2753, 0.8495], ["O", "4b", 0.2965, 0.2259, 0.1513], ["O", "4b", 0.3042, 0.2287, 0.6462], ["O", "4b", 0.3957, 0.274, 0.9519], ["O", "4b", 0.4064, 0.2737, 0.4477], ["O", "4b", 0.4963, 0.2367, 0.7521]], "relaxed_in": "r²SCAN", "starting_structure": "a calculated one from the Materials Project"}, "ground_state": {"method": "r²SCAN", "program": "dft", "energy_above_hull_meV_per_atom": 35, "magnetic_order": "none"}, "notes_on_the_results": {"notes": ["Holes, whose edge lies at Γ: 2.83 mₑ along a, 5.47 along b and 190 normal to the ab plane, with a harmonic mean of 5.54. Their density-of-states mass, with all bands and valleys, is 3.18 mₑ. At the edge's own wavevector, the next band lies 0.08 eV lower. Among the states within 0.1 eV of the edge, that vertical distance falls to about 0.02 eV."]}, "run_times": {"this_property": ["r²SCAN single point with band energies, 6 runs (70 atoms, 15 k-points): from 34 s (bands at 23 k-points) to 7.8 min (bands at 138 k-points) on 16 vCPUs, summing to 27 min.", "BoltzTraP2, band interpolation and Boltzmann transport (70 atoms, 22 bands, 322 irreducible k-points): 12 s on 4 vCPUs (AMD EPYC).", "Together these used 7.1 vCPU-hours."]}}